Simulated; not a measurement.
{"formula": "SrTi(PO4)2", "space_group": "C2/c", "property": "Raman spectrum", "method": {"name": "harmonic modes at Γ, from force constants, Born charges and Raman tensors by perturbation theory in r²SCAN, with Placzek's formula for a powder's areas at 532 nm and 300 K, off resonance", "program": "The DFT code, with our own scripts for the modes, their symmetries and their areas", "known_error": "In our tests on 40 insulators, half of 110 measured Raman lines were met within 1.4%, and nine in ten within 7%; the line of largest area was the one that is measured strongest in 8 of 10 crystals (whose spectra we took from memory), and no efficiency was set against a measured one."}, "notes": ["Strongest means of largest area. Widths aren't calculated, and a narrow line may stand taller.", "Only a few kinds of bond are examined in naming a mode's motion, so it may also stretch others.", "The remaining notes are on the crystal's structure and ground state.", "In a wide-gap oxide of Ti, V, Nb, Ta, Mo or W, the gap in r²SCAN is typically 0 to 15% below the measured edge of absorption, by our tests."], "caution": "Some of these results are doubtful; see the notes after them.", "values": {"lines_allowed_by_symmetry": 33, "strongest_line_cm-1": 364, "strongest_line_percent_of_area": 20, "strongest_line_efficiency_1e-9_per_cm_per_sr": 140, "total_efficiency_1e-9_per_cm_per_sr": 710, "lines": [{"frequency_cm-1": 82, "symmetry": "Ag", "area_percent_of_strongest": 7, "kinetic_energy_and_motion": "Sr 77%, O 20%"}, {"frequency_cm-1": 103, "symmetry": "Bg", "area_percent_of_strongest": "<1", "kinetic_energy_and_motion": "O 67%, P 17%, Sr 16%"}, {"frequency_cm-1": 123, "symmetry": "Bg", "area_percent_of_strongest": "<1", "kinetic_energy_and_motion": "Sr 93%"}, {"frequency_cm-1": 138, "symmetry": "Bg", "area_percent_of_strongest": 2, "kinetic_energy_and_motion": "Sr 54%, O 44%"}, {"frequency_cm-1": 148, "symmetry": "Ag", "area_percent_of_strongest": 5, "kinetic_energy_and_motion": "O 78%, Sr 19%; turns PO₄ groups"}, {"frequency_cm-1": 151, "symmetry": "Bg", "area_percent_of_strongest": 2, "kinetic_energy_and_motion": "O 63%, Sr 33%"}, {"frequency_cm-1": 163, "symmetry": "Ag", "area_percent_of_strongest": 38, "kinetic_energy_and_motion": "O 76%, P 23%; shifts PO₄ groups"}, {"frequency_cm-1": 201, "symmetry": "Bg", "area_percent_of_strongest": 6, "kinetic_energy_and_motion": "O 78%, P 21%; shifts PO₄ groups"}, {"frequency_cm-1": 222, "symmetry": "Ag", "area_percent_of_strongest": 10, "kinetic_energy_and_motion": "O 76%, P 23%; shifts PO₄ groups"}, {"frequency_cm-1": 242, "symmetry": "Ag", "area_percent_of_strongest": 6, "kinetic_energy_and_motion": "O 77%, P 22%; shifts PO₄ groups"}, {"frequency_cm-1": 252, "symmetry": "Bg", "area_percent_of_strongest": 2, "kinetic_energy_and_motion": "O 88%"}, {"frequency_cm-1": 277, "symmetry": "Ag", "area_percent_of_strongest": 2, "kinetic_energy_and_motion": "O 99%; turns PO₄ groups"}, {"frequency_cm-1": 285, "symmetry": "Bg", "area_percent_of_strongest": 8, "kinetic_energy_and_motion": "O 72%, P 26%; shifts PO₄ groups"}, {"frequency_cm-1": 317, "symmetry": "Bg", "area_percent_of_strongest": 1, "kinetic_energy_and_motion": "O 89%"}, {"frequency_cm-1": 364, "symmetry": "Ag", "area_percent_of_strongest": 100, "kinetic_energy_and_motion": "O 82%, P 18%"}, {"frequency_cm-1": 409, "symmetry": "Ag", "area_percent_of_strongest": 2, "kinetic_energy_and_motion": "O 97%; bends PO₄ groups"}, {"frequency_cm-1": 410, "symmetry": "Bg", "area_percent_of_strongest": 4, "kinetic_energy_and_motion": "O 98%; bends PO₄ groups"}, {"frequency_cm-1": 434, "symmetry": "Ag", "area_percent_of_strongest": 28, "kinetic_energy_and_motion": "O 98%; bends PO₄ groups"}, {"frequency_cm-1": 459, "symmetry": "Bg", "area_percent_of_strongest": 38, "kinetic_energy_and_motion": "O 100%; bends PO₄ groups"}, {"frequency_cm-1": 539, "symmetry": "Ag", "area_percent_of_strongest": 11, "kinetic_energy_and_motion": "O 69%, P 31%; bends PO₄ groups"}, {"frequency_cm-1": 550, "symmetry": "Bg", "area_percent_of_strongest": 6, "kinetic_energy_and_motion": "O 74%, P 25%; bends PO₄ groups"}, {"frequency_cm-1": 570, "symmetry": "Ag", "area_percent_of_strongest": 2, "kinetic_energy_and_motion": "O 68%, P 32%; bends PO₄ groups"}, {"frequency_cm-1": 579, "symmetry": "Bg", "area_percent_of_strongest": "<1", "kinetic_energy_and_motion": "O 70%, P 30%; bends PO₄ groups"}, {"frequency_cm-1": 630, "symmetry": "Bg", "area_percent_of_strongest": 1, "kinetic_energy_and_motion": "O 62%, P 38%; bends PO₄ groups"}, {"frequency_cm-1": 641, "symmetry": "Ag", "area_percent_of_strongest": 5, "kinetic_energy_and_motion": "O 76%, P 24%; bends PO₄ groups"}, {"frequency_cm-1": 946, "symmetry": "Bg", "area_percent_of_strongest": 55, "kinetic_energy_and_motion": "O 63%, P 37%; stretches P–O antisymmetrically"}, {"frequency_cm-1": 949, "symmetry": "Ag", "area_percent_of_strongest": 11, "kinetic_energy_and_motion": "O 63%, P 37%; stretches P–O antisymmetrically"}, {"frequency_cm-1": 964, "symmetry": "Ag", "area_percent_of_strongest": 50, "kinetic_energy_and_motion": "O 69%, P 31%; stretches P–O antisymmetrically"}, {"frequency_cm-1": 1000, "symmetry": "Bg", "area_percent_of_strongest": "<1", "kinetic_energy_and_motion": "O 98%; stretches P–O symmetrically"}, {"frequency_cm-1": 1042, "symmetry": "Ag", "area_percent_of_strongest": 15, "kinetic_energy_and_motion": "O 95%; stretches P–O"}, {"frequency_cm-1": 1142, "symmetry": "Bg", "area_percent_of_strongest": "<1", "kinetic_energy_and_motion": "O 60%, P 40%; stretches P–O antisymmetrically"}, {"frequency_cm-1": 1163, "symmetry": "Bg", "area_percent_of_strongest": "<1", "kinetic_energy_and_motion": "O 68%, P 32%; stretches P–O antisymmetrically"}, {"frequency_cm-1": 1192, "symmetry": "Ag", "area_percent_of_strongest": 91, "kinetic_energy_and_motion": "O 58%, P 42%; stretches P–O antisymmetrically"}], "optical_modes_by_where_symmetry_allows_them": {"Raman": "16Ag + 17Bg", "infrared": "18Au + 18Bu"}, "mean_electronic_permittivity": 3.33}, "structure": {"cell": {"a": 16.503, "b": 5.186, "c": 8.154, "beta": 116.66}, "sites": [["Sr", "4e", 0, 0.6839, 0.25], ["Ti", "4c", 0.25, 0.25, 0], ["P", "8f", 0.1422, 0.2375, 0.256], ["O", "8f", 0.0483, 0.2825, 0.1036], ["O", "8f", 0.1455, 0.0227, 0.8525], ["O", "8f", 0.1653, 0.4591, 0.3986], ["O", "8f", 0.2164, 0.2307, 0.1917]], "relaxed_in": "r²SCAN", "starting_structure": "a measured one from the Crystallography Open Database"}, "ground_state": {"method": "r²SCAN", "program": "dft", "energy_above_hull_meV_per_atom": 0, "magnetic_order": "none"}, "notes_on_the_results": {"notes": ["The line at 1192 cm⁻¹ is 91% as strong as the strongest, so a small error could make them change places.", "In the vibration at 364 cm⁻¹, with the largest move of an atom taken as 0.1 Å, the first-order changes of length include 0.00 to +0.02 Å for P–O (1.51 to 1.56 Å long, and changing most at 1.53), +0.03 to +0.05 Å for Ti–O (1.88 to 1.99 Å long, and changing most at 1.97) and −0.06 to +0.02 Å for Sr–O (2.63 to 2.70 Å long, and changing most at 2.70).", "For the three strongest lines, the sites with at least 15% of the kinetic energy are: O3 (45%), P (18%) and O2 (17%) in the Ag line at 364 cm⁻¹; P (42%) and O1 (40%) in the Ag line at 1192 cm⁻¹; P (37%), O3 (34%) and O2 (29%) in the Bg line at 946 cm⁻¹. An element's sites are numbered in the structure's order.", "A separate calculation of its harmonic spectrum, by frozen waves, found no imaginary mode at its own wavevectors."]}, "run_times": {"this_property": ["r²SCAN DFPT Γ-point phonons, permittivity and Born charges with their ground state (24 atoms, 36 k-points, further k-points of its own for the field's response): 65 s on 16 vCPUs (AMD EPYC).", "r²SCAN DFPT Raman tensors and χ⁽²⁾ with their ground state (24 atoms, 18 k-points, 144-point k-mesh for the density and further k-points of its own for the field's response): 72 s on 16 vCPUs (AMD EPYC).", "Together these used 37 vCPU-minutes."]}}